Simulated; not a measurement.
{"formula": "Cu4Zr7S16", "space_group": "R3m", "property": "band gap", "method": {"name": "HSE06, without phonons or spin–orbit coupling, but for the values that name the coupling", "program": "dft", "known_error": "In our tests on nine compounds of Cu with an early transition metal, HSE06 was usually too wide, by 0.3 eV on average, and in two such oxides of Ag it was within 0.25."}, "values": {"band_gap_eV": 1.09, "gap_type": "direct", "valence_top_at": "Γ", "conduction_bottom_at": "Γ", "least_direct_gap_eV": 1.09, "band_gap_with_spin_orbit_eV": 1.07}, "structure": {"cell": {"a": 7.424, "c": 35.788}, "sites": [["Cu", "3a", 0, 0, 0], ["Cu", "3a", 0, 0, 0.119], ["Cu", "3a", 0, 0, 0.2866], ["Cu", "3a", 0, 0, 0.6202], ["Zr", "3a", 0, 0, 0.8099], ["Zr", "9b", 0.1616, 0.8384, 0.3891], ["Zr", "9b", 0.1676, 0.8324, 0.8931], ["S", "3a", 0, 0, 0.1845], ["S", "3a", 0, 0, 0.4304], ["S", "3a", 0, 0, 0.6838], ["S", "3a", 0, 0, 0.9341], ["S", "9b", 0.1612, 0.8388, 0.7658], ["S", "9b", 0.1678, 0.8322, 0.2642], ["S", "9b", 0.1694, 0.8306, 0.0176], ["S", "9b", 0.1743, 0.8257, 0.5178]], "relaxed_in": "r²SCAN", "starting_structure": "a guess, made by putting other elements into another crystal's structure, and relaxing or resizing it with learned potentials"}, "ground_state": {"method": "r²SCAN", "program": "dft", "energy_above_hull_meV_per_atom": 0, "band_gap_eV": 0.46, "magnetic_order": "none"}, "notes_on_the_results": {"notes": ["The gap with spin–orbit coupling is HSE06's, less the 0.02 eV that the coupling takes from the gap in r²SCAN on this structure."]}, "run_times": {"this_property": ["HSE06 single point (27 atoms, 32 k-points): 31 s on 32 vCPUs (AMD EPYC).", "r²SCAN+SOC single point with band energies (27 atoms, 32 k-points, with a search for the band edges over many further k-points): 1.9 min on 16 vCPUs (AMD EPYC).", "Together these used 48 vCPU-minutes.", "Of these, the runs added for a study of the band edges with spin–orbit coupling (methods run: r²SCAN+SOC) used 31 vCPU-minutes.", "A calculation may also rest on runs that weren't added for it."]}}